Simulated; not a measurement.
{"formula": "Pd12AlSb3", "space_group": "P4/mmm", "property": "relaxed structure and formation energy", "method": {"name": "r²SCAN", "program": "dft", "known_error": "On alloys and other crystals with few anions or none in our tests, it missed measured formation enthalpies by 0.05 eV per atom and volumes by 1.5% on average. Its competing phases and elements may have used any of our builds. Put on one zero, their energies agreed within 0.13 meV per atom in nine of ten, but about one magnetic run in fifty ended in another state."}, "notes": ["A learned potential took the relaxation's first steps, and DFT finished it. No distortion of lower symmetry was looked for, except any that an order of spins or orbitals brings, so the crystal may be unstable against one.", "The values with spin–orbit coupling rest on a further run, with no atom moved. All the others leave it out.", "The hull is built from a list of measured and predicted phases of these elements, in the same method. Most of those were relaxed by a learned potential and then loosely by DFT, which in a few left the potential's cell as it was.", "In our tests the cohesive energies of 22 transition metals missed by 0.4 eV per atom on average, and a compound carries its elements' errors in proportion.", "The states at the Fermi level are averaged over about 0.1 eV.", "A label such as Pd1 counts that element's sites, in the structure's order.", "The formation energy is relative to fcc Pd (ferromagnetic in r²SCAN, unlike the real metal; the moments lower that metal by about 10 meV per Pd atom), fcc Al and rhombohedral Sb.", "Our list of phases has no other structure of this formula, so none was compared."], "values": {"formation_energy_eV_per_atom": -0.434, "energy_above_hull_meV_per_atom": 48, "cohesive_energy_eV_per_atom": 4.21, "band_gap_eV": 0.0, "states_at_fermi_level_per_eV_per_atom": 0.47, "unenhanced_sommerfeld_coefficient_mJ_per_K2_per_mol_of_atoms": 1.1, "density_g_per_cm3": 10.96, "volume_Å3_per_atom": 15.81, "magnetic_order": "none", "formation_energy_with_spin_orbit_eV_per_atom": -0.428, "band_gap_with_spin_orbit_eV": 0.0, "states_at_fermi_level_with_spin_orbit_per_eV_per_atom": 0.47, "dimensions_of_bonding": 3, "is_polar": false, "nearest_neighbours_Å": {"Pd–Al": 2.74, "Pd–Pd": 2.74, "Pd–Sb": 2.8}, "neighbours": {"Pd1": "8 Pd at 2.74 Å and 4 Al at 2.82 Å [cuboctahedron]", "Pd2 and Pd3": "4 Sb at 2.82 Å and 8 Pd at 2.82 to 2.87 Å [cuboctahedron]", "Pd4": "8 Pd (2 at 2.74, 4 at 2.82 and 2 at 2.87 Å), 2 Al at 2.74 Å and 2 Sb at 2.80 Å [cuboctahedron]", "Pd5": "8 Pd (6 at 2.82 and 2 at 2.84 Å) and 4 Sb (2 at 2.84 and 2 at 2.89 Å) [cuboctahedron]", "Al": "12 Pd (8 at 2.74 and 4 at 2.82 Å) [cuboctahedron]", "Sb1 and Sb2": "12 Pd at 2.80 to 2.89 Å [cuboctahedron]"}, "shortest_distances_of_other_pairs_Å": {"Al–Sb": 3.84, "Al–Al": 3.99, "Sb–Sb": 3.99}, "lowest_mixture_of_other_formulas": [{"formula": "Pd20Sb7", "space_group": "R-3", "share_of_atoms": 0.63, "formation_energy_eV_per_atom": -0.439, "structure_is_from": "the Materials Project"}, {"formula": "Pd13Al5", "space_group": "C2/m", "share_of_atoms": 0.225, "formation_energy_eV_per_atom": -0.714, "structure_is_by_analogy": true}, {"formula": "Pd5Sb", "space_group": "C2/m", "share_of_atoms": 0.145, "formation_energy_eV_per_atom": -0.315, "structure_is_by_analogy": true}], "energy_above_that_mixture_meV_per_atom": 48}, "structure": {"cell": {"a": 3.991, "c": 15.876}, "sites": [["Pd", "1a", 0, 0, 0], ["Pd", "1b", 0, 0, 0.5], ["Pd", "2g", 0, 0, 0.2475], ["Pd", "4i", 0, 0.5, 0.118], ["Pd", "4i", 0, 0.5, 0.373], ["Al", "1c", 0.5, 0.5, 0], ["Sb", "1d", 0.5, 0.5, 0.5], ["Sb", "2h", 0.5, 0.5, 0.2416]], "relaxed_in": "r²SCAN", "before_relaxation": {"source": "a calculated one from the Alexandria database", "space_group": "P4/mmm", "cell": {"a": 4.029, "c": 15.995}, "sites": [["Pd", "1a", 0, 0, 0], ["Pd", "1b", 0, 0, 0.5], ["Pd", "2g", 0, 0, 0.2479], ["Pd", "4i", 0, 0.5, 0.118], ["Pd", "4i", 0, 0.5, 0.3732], ["Al", "1c", 0.5, 0.5, 0], ["Sb", "1d", 0.5, 0.5, 0.5], ["Sb", "2h", 0.5, 0.5, 0.2411]]}}, "notes_on_the_results": {"notes": ["No lower state came from starting with parallel spins."]}, "run_times": {"relaxation_and_ground_state": ["The learned potential PET-MAD, first guess at the structure, which DFT may not use (16 atoms): 10 s on 4 vCPUs (Intel Xeon).", "r²SCAN single point, 2 runs (16 atoms): 18 s (32 k-points, spin-polarised) and 21 s (243 k-points, light settings) on 4 vCPUs (Intel Xeon).", "r²SCAN single point, 3 runs (16 atoms): from 6 s (243 k-points, spin-polarised, light settings) to 12 s (864 k-points) on 16 vCPUs (AMD EPYC), summing to 25 s.", "r²SCAN relaxation (16 atoms, 196 k-points, 5 steps): 7 s on 16 vCPUs (AMD EPYC).", "r²SCAN single point with band energies (16 atoms, 196 k-points, bands at 111 k-points): 12 s on 16 vCPUs (AMD EPYC).", "r²SCAN single point with density of states (16 atoms, 98 k-points, 784-point k-mesh for the density of states): 10 s on 16 vCPUs (AMD EPYC).", "r²SCAN+SOC single point with density of states (16 atoms, 98 k-points, 784-point k-mesh for the density of states): 26 s on 16 vCPUs (AMD EPYC).", "Together these used 25 vCPU-minutes."]}}